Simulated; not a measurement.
{"formula": "Rb2HfS3", "space_group": "Cmcm", "property": "refractive index and optical absorption", "method": {"name": "r²SCAN+rVV10 by independent particles, moved to HSE06's gap, without excitons, local fields, phonons or spin–orbit coupling", "program": "dft", "known_error": "In our tests on 54 crystals with direct gaps over 1.2 eV, it missed the refractive index measured below the gap by 3% on average, while Abbe numbers were about a quarter too high, and absorption near the edge was often only half the measured."}, "notes": ["The onsets share the error of HSE06's gap. In our tests on 150 semiconductors to which it gave 1 to 4 eV, HSE06 missed the measured gap by 0.3 eV on average, and was up to about 1 eV too narrow in ionic ones.", "Coordinates of k are in the reciprocal axes of the conventional cell.", "The remaining notes are on the crystal's structure and ground state.", "The gap in r²SCAN+rVV10 is typically 20 to 30% too narrow, by our tests."], "structure": {"cell": {"a": 12.133, "b": 8.772, "c": 6.77}, "sites": [["Rb", "8g", 0.1564, 0.1626, 0.25], ["Hf", "4c", 0, 0.5841, 0.25], ["S", "4c", 0, 0.8501, 0.25], ["S", "8e", 0.3602, 0, 0]], "relaxed_in": "r²SCAN+rVV10", "starting_structure": "a calculated one from the Alexandria database"}, "values": {"refractive_index_at_long_wavelengths": 2.06, "electronic_permittivity": 4.26, "refractive_index_at_589_nm": 2.18, "refractive_index_at_589_nm_by_polarisation": {"along a": 2.09, "along b": 2.13, "along c": 2.31}, "birefringence_at_long_wavelengths": 0.126, "birefringence_at_589_nm": 0.213, "abbe_number": 10, "onset_of_direct_absorption_at_1_per_μm_eV": 2.86, "onset_above_band_gap_eV": 0.03, "onset_of_direct_absorption_at_10_per_μm_eV": 3.06, "direct_absorption_at_589_nm_per_μm": 0, "efficiency_of_an_ideal_solar_cell_0.5_μm_thick_by_direct_absorption_percent": 6.2}, "ground_state": {"method": "r²SCAN+rVV10", "program": "dft", "energy_above_hull_meV_per_atom": 0, "magnetic_order": "none"}, "notes_on_the_results": {"notes": ["Every transition is moved up by 0.59 eV, which makes the least direct gap 2.83 eV, as in HSE06. That is also its band gap.", "The transition across r²SCAN+rVV10's least direct gap, at the zone-boundary point k = (1, 0, 0), is weak: its Kane energy 2|p|²/m is 0.88 eV, as a mean over polarisations (0.00 along a, 0.00 along b and 2.7 along c). The first transition at that point whose mean Kane energy is 1 eV or more lies 0.42 eV higher.", "Some polarisation reaches 1 per μm at 2.83 eV, and at 4.27 eV all of them do, a spread of 1.44 eV. By axis, it is first reached at 3.36 eV along a, 4.27 eV along b and 2.83 eV along c.", "Up to 10 eV, the mean ε₂, smoothed by 0.1 eV, has peaks of 1.5 at 3.1 eV, 6.6 at 5.3 eV and 5.4 at 7.5 eV.", "Sunlight (AM1.5G) offers 2.8 mA/cm² above the band gap of 2.83 eV, of which a film 500 nm thick on a mirror, with no reflection at its front, absorbs 2.7. With only the radiative loss of a perfect absorber with that gap, a film's efficiency would be 6.2%.", "The remaining notes are on the crystal's structure and ground state.", "The crystal's relaxation began in space group C2/c with 12 atoms in the primitive cell, and ended within 0.03 Å of the higher symmetry of space group Cmcm."]}, "run_times": {"this_property": ["HSE06 single point with band energies (12 atoms, 36 k-points, bands at 1 k-point): 17 s on 16 vCPUs (AMD EPYC).", "r²SCAN+rVV10 single point with independent-particle optics (12 atoms, 50 k-points, 136 bands, k·p interpolation between the k-points): 2.5 min on 4 vCPUs (Intel Xeon).", "r²SCAN+rVV10 single point with independent-particle optics (12 atoms, 50 k-points, 1 k-point for the optics, 33 empty bands): 54 s on 4 vCPUs (Intel Xeon).", "Together these used 18 vCPU-minutes."]}}